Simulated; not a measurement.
{"formula": "Sr2PdUO6", "space_group": "C2/m", "property": "relaxed structure and formation energy", "method": {"name": "r²SCAN", "program": "dft", "known_error": "On compounds of Pa to Cm in our tests, with or without rVV10, it missed over 50 measured formation enthalpies by 0.07 to 0.08 eV per atom and 147 volumes by 2.2% on average. Its competing phases and elements may have used any of our builds. Put on one zero, their energies agreed within 0.13 meV per atom in nine of ten, but about one magnetic run in fifty ended in another state."}, "notes": ["A learned potential took the relaxation's first steps, and DFT finished it. No distortion of lower symmetry was looked for, except any that an order of spins or orbitals brings, so the crystal may be unstable against one.", "The values with spin–orbit coupling rest on a further run, with no atom moved. All the others leave it out. With Pa to Cm we haven't tested the coupling's effect on the formation energy against measurement, and it can differ much between functionals and between programs.", "The hull is built from a list of measured and predicted phases of these elements, in the same method. Most of those were relaxed by a learned potential and then loosely by DFT, which in a few left the potential's cell as it was.", "In our tests the cohesive energies of 22 transition metals missed by 0.4 eV per atom on average, and a compound carries its elements' errors in proportion.", "In our tests the cohesive energies of Th to Cm missed by up to 1 eV per atom.", "A label such as O1 counts that element's sites, in the structure's order.", "Our list of phases has no other structure of this formula, so none was compared.", "Uranium has no stable isotope, so this crystal is radioactive.", "Where empty 5f levels set the gap, that in r²SCAN can be far narrower than a hybrid functional's, and we haven't tested it against measurement.", "With spin–orbit coupling a gap in r²SCAN is usually too narrow, so it needn't be nearer the real one than the gap without."], "values": {"formation_energy_eV_per_atom": -2.785, "energy_above_hull_meV_per_atom": 68, "cohesive_energy_eV_per_atom": 5.8, "band_gap_eV": 1.33, "gap_is_direct": false, "least_direct_gap_eV": 1.34, "density_g_per_cm3": 6.73, "volume_Å3_per_atom": 15.2, "magnetic_order": "none", "formation_energy_with_spin_orbit_eV_per_atom": -2.812, "band_gap_with_spin_orbit_eV": 1.21, "least_direct_gap_with_spin_orbit_eV": 1.21, "dimensions_of_bonding": 3, "is_polar": false, "nearest_neighbours_Å": {"U–O": 1.98, "Pd–O": 2.02, "Sr–O": 2.43}, "neighbours": {"Sr": "7 O (5 at 2.43 to 2.58 and 2 at 2.96 Å) [1 more O at 3.10 Å]", "Pd": "4 O at 2.02 Å [PdO₄ square, angles 85 to 95°]", "U": "6 O (2 at 1.98 and 4 at 2.14 Å) [UO₆ octahedron, angles 84 to 96°]", "O1": "1 U at 1.98 Å and 3 Sr (1 at 2.43 and 2 at 2.96 Å)", "O2": "1 Pd at 2.02 Å, 1 U at 2.14 Å and 2 Sr at 2.55 and 2.58 Å"}, "shortest_distances_of_other_pairs_Å": {"Sr–U": 3.53, "Sr–Pd": 3.58, "Sr–Sr": 3.65, "Pd–U": 3.87}, "lowest_mixture_of_other_formulas": [{"formula": "Sr2UO5", "space_group": "P2_1/c", "share_of_atoms": 0.533, "formation_energy_eV_per_atom": -3.401, "structure_is_from": "the Materials Project"}, {"formula": "SrPd3O4", "space_group": "Pm-3n", "share_of_atoms": 0.267, "formation_energy_eV_per_atom": -1.309, "structure_is_from": "the Materials Project"}, {"formula": "SrUO4", "space_group": "R-3m", "share_of_atoms": 0.2, "formation_energy_eV_per_atom": -3.451, "structure_is_from": "the Materials Project"}], "energy_above_that_mixture_meV_per_atom": 68}, "structure": {"cell": {"a": 11.177, "b": 5.647, "c": 5.281, "beta": 114.21}, "sites": [["Sr", "4i", 0.2375, 0, 0.707], ["Pd", "2a", 0, 0, 0], ["U", "2d", 0, 0.5, 0.5], ["O", "4i", 0.3183, 0, 0.2107], ["O", "8j", 0.0751, 0.242, 0.3059]], "relaxed_in": "r²SCAN", "before_relaxation": {"source": "a calculated one from the Alexandria database", "space_group": "C2/m", "cell": {"a": 11.347, "b": 5.683, "c": 5.377, "beta": 115.17}, "sites": [["Sr", "4i", 0.2401, 0, 0.7081], ["Pd", "2a", 0, 0, 0], ["U", "2d", 0, 0.5, 0.5], ["O", "4i", 0.3187, 0, 0.2064], ["O", "8j", 0.0747, 0.2428, 0.3093]]}}, "notes_on_the_results": {"notes": ["Through its 7 O, Sr shares edges with 4 Sr, 1 Pd and 3 U, and corners with 2 Sr, 2 Pd and 1 U. Through its 4 O, Pd shares edges with 2 Sr, and corners with 4 Sr and 4 U. Through its 6 O, U shares edges with 6 Sr, and corners with 2 Sr and 4 Pd.", "The formation energy is relative to fcc Sr (ferromagnetic in r²SCAN, unlike the real metal; the moments lower that metal by about 8 meV per Sr atom), fcc Pd (ferromagnetic in r²SCAN, unlike the real metal; the moments lower that metal by about 10 meV per Pd atom), α-U and O₂ molecules.", "No moments survive from a start with parallel spins.", "The band gap is indirect, from the zone-boundary point k = (1, 0, −0.5) to the zone-boundary point k = (0, 0, 0.5). The least direct gap lies at the zone-boundary point k = (1, 0, −0.5). Here k is in the reciprocal axes of the conventional cell."]}, "run_times": {"relaxation_and_ground_state": ["The learned potential PET-OMat, first guess at the structure, which DFT may not use (10 atoms): 14 s on 4 vCPUs (AMD EPYC).", "r²SCAN single point, 3 runs (10 atoms): from 7 s (48 k-points) to 17 s (245 k-points) on 4 vCPUs (AMD EPYC), summing to 32 s.", "r²SCAN relaxation (10 atoms, 60 k-points, 6 steps): 24 s on 4 vCPUs (AMD EPYC).", "r²SCAN single point with band energies, 2 runs (10 atoms, 60 k-points): 7 s (bands at 20 k-points) and 14 s (bands at 114 k-points) on 4 vCPUs (AMD EPYC).", "r²SCAN+SOC single point with band energies, 2 runs (10 atoms, 48 k-points): 4 s (bands at 10 k-points) and 5 s (with a search for the band edges over many further k-points) on 16 vCPUs (AMD EPYC).", "Together these used 8.5 vCPU-minutes."]}}